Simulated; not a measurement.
{"formula": "AgAu5Al2", "space_group": "Immm", "property": "relaxed structure and formation energy", "method": {"name": "r²SCAN", "program": "our DFT code", "known_error": "On alloys and other crystals with few anions or none in our tests, it missed measured formation enthalpies by 0.05 eV per atom and volumes by 1.5% on average. Its competing phases and elements may have used any of our builds. Put on one zero, their energies agreed within 0.13 meV per atom in nine of ten, but about one magnetic run in fifty ended in another state."}, "notes": ["A learned potential took the relaxation's first steps, and DFT finished it. No distortion of lower symmetry was looked for, except any that an order of spins or orbitals brings, so the crystal may be unstable against one.", "The values with spin–orbit coupling rest on a further run, with no atom moved. All the others leave it out. In our tests on six compounds, our DFT code and VASP differed by 0.01 eV per atom on average in the coupling's effect on the formation energy.", "The hull is built from a list of measured and predicted phases of these elements, in the same method. Most of those were relaxed by a learned potential and then loosely by DFT, which in a few left the potential's cell as it was.", "In our tests the cohesive energies of 22 transition metals missed by 0.4 eV per atom on average, and a compound carries its elements' errors in proportion.", "The states at the Fermi level are averaged over about 0.1 eV.", "A label such as Au1 counts that element's sites, in the structure's order.", "The formation energy is relative to fcc Ag, fcc Au and fcc Al.", "Our list of phases has no other structure of this formula, so none was compared."], "structure": {"cell": {"a": 3.088, "b": 8.247, "c": 10.796}, "sites": [["Ag", "2a", 0, 0, 0], ["Au", "2d", 0.5, 0, 0.5], ["Au", "8l", 0, 0.2401, 0.3667], ["Al", "4j", 0.5, 0, 0.2567]], "relaxed_in": "r²SCAN", "before_relaxation": {"source": "a calculated one from the Alexandria database", "space_group": "Immm", "cell": {"a": 3.16, "b": 8.259, "c": 10.866}, "sites": [["Ag", "2a", 0, 0, 0], ["Au", "2d", 0.5, 0, 0.5], ["Au", "8l", 0, 0.2386, 0.3662], ["Al", "4j", 0.5, 0, 0.2562]]}}, "values": {"formation_energy_eV_per_atom": -0.166, "energy_above_hull_meV_per_atom": 96, "cohesive_energy_eV_per_atom": 3.56, "band_gap_eV": 0.0, "states_at_fermi_level_per_eV_per_atom": 0.29, "unenhanced_sommerfeld_coefficient_mJ_per_K2_per_mol_of_atoms": 0.69, "density_g_per_cm3": 13.85, "volume_Å3_per_atom": 17.18, "magnetic_order": "none", "formation_energy_with_spin_orbit_eV_per_atom": -0.178, "band_gap_with_spin_orbit_eV": 0.0, "states_at_fermi_level_with_spin_orbit_per_eV_per_atom": 0.29, "dimensions_of_bonding": 3, "is_polar": false, "nearest_neighbours_Å": {"Au–Al": 2.52, "Ag–Au": 3.01}, "neighbours": {"Ag": "8 Au at 3.01 Å, 2 Ag at 3.09 Å and 4 Al at 3.17 Å", "Au1": "2 Al at 2.63 Å (180° apart) and 10 Au (8 at 2.89 and 2 at 3.09 Å) [cuboctahedron]", "Au2": "3 Al (1 at 2.52 and 2 at 2.78 Å), 7 Au at 2.88 to 3.09 Å and 2 Ag at 3.01 Å [anticuboctahedron]", "Al": "7 Au (2 at 2.52, 1 at 2.63 and 4 at 2.78 Å), 2 Al at 3.09 Å and 2 Ag at 3.17 Å"}, "lowest_mixture_of_other_formulas": [{"formula": "Au7Al4", "space_group": "P2_1/m", "share_of_atoms": 0.5, "formation_energy_eV_per_atom": -0.349, "structure_is_from": "our own calculations"}, {"formula": "AgAu", "space_group": "P4/mmm", "share_of_atoms": 0.25, "formation_energy_eV_per_atom": -0.079, "structure_is_by_analogy": true}, {"formula": "Au8Al3", "space_group": "R-3c", "share_of_atoms": 0.25, "formation_energy_eV_per_atom": -0.274, "structure_is_from": "the Materials Project"}], "energy_above_that_mixture_meV_per_atom": 96}, "notes_on_the_results": {"notes": ["No lower state came from starting with parallel spins."]}, "run_times": {"relaxation_and_ground_state": ["The learned potential PET-MAD, first guess at the structure, which DFT may not use (8 atoms): 10 s on 4 vCPUs (AMD EPYC).", "Our DFT code, r²SCAN single point, 5 runs (8 atoms): from 7 s (288 k-points, light settings) to 22 s (768 k-points) on 4 vCPUs, summing to 68 s.", "Our DFT code, r²SCAN relaxation, 2 runs (8 atoms): 12 s (288 k-points, 11 steps) and 13 s (768 k-points, 8 steps) on 16 vCPUs (AMD EPYC).", "Our DFT code, r²SCAN single point with band energies (8 atoms, 375 k-points, bands at 259 k-points): 10 s on 16 vCPUs (Intel Xeon).", "Our DFT code, r²SCAN single point with density of states (8 atoms, 144 k-points, 1,152-point k-mesh for the density of states): 22 s on 4 vCPUs (AMD EPYC).", "Our DFT code, r²SCAN+SOC single point with density of states (8 atoms, 144 k-points, 1,152-point k-mesh for the density of states): 12 s on 16 vCPUs (AMD EPYC).", "Together these used 19 vCPU-minutes."]}}